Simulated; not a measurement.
{"material": "amorphous Si oxynitride with 42% N", "nominal_atomic_percent": {"N": 26.17, "O": 36.14, "Si": 37.69}, "how_its_cells_were_made": "The learned potential PET-MAD-S 1.6 cooled 6 melts of about 100 atoms (starting temperature 3800 to 4300 K) at 83 to 95 K/ps, with its pressure corrected to DFT's, to 45% of their starting temperature, and then to 300 K in a few ps. VASP, in r²SCAN+rVV10 without spin, then relaxed each glass's atoms and volume at 0 K. Springs kept the hot anions from pairing. So fast a quench leaves more disorder than a real glass has, and the composition may really crystallise or unmix.", "cells": 6, "density": {"method": "The volume that VASP's r²SCAN+rVV10 gave after the learned potential's quench.", "known_error": "It was 4% from the measured density (root mean square) in 45 oxide glasses and dense films.", "caution": "Some of these results are doubtful; see the notes after them.", "g_per_cm3": 2.54, "notes_on_the_results": {"caution": ["In cell 3, 11% of the volume lies over 2.2 Å from any atom, where another cell of this glass has 2%. Such holes can put the density, the conductivity and the dielectric constants far under a dense film's."]}}, "thermal_conductivity": {"method": "Calculated by the harmonic theory of Allen and Feldman, in r²SCAN+rVV10 without spin, by our plane-wave PAW DFT code. That relaxed each cell's atoms again at its volume, to 0.003 eV/Å, and found its force constants by perturbation theory, at 500 eV and Γ. They were interpolated to 4×4×4 wavevectors, with the long-ranged forces of the Born charges. A mode's diffusivity sums its couplings to the others by the heat flux, and we gave that sum's delta function a Gaussian's standard deviation of 1.6 to 1.7 meV, which is four spacings of the lower half of the modes. The modes have Bose–Einstein statistics, and the structure is frozen at every temperature. Anharmonicity, the long free paths of sound waves, any electrons' heat and a film's interfaces are left out.", "known_error": "It usually reads low, and it failed its check on films. For about 55 bulk oxide glasses at room temperature, it gave a median 0.8 of the measured value, and 0.65 to 1.1 for eight in ten. About a quarter of those were measured as diffusivities, which we multiplied by our own heat capacities. For 19 oxide and nitride films the median was 0.8 too, but that range was 0.5 to 1.6, and it predicted the changes between one laboratory's films no better than assuming none. In–Zn and In–Ga–Zn oxides read 0.45 to 0.75, and no oxide of Hf or Zr could be checked. Other temperatures are nearly unchecked, and the cold values can be much lower still, as Si₃N₄'s was at 100 K.", "numerical_tests": "In tests on three to fourteen oxide cells each, other k-points, a higher cutoff or HSE06 moved the value at 300 K by under 2%. Twice the atoms moved Al₂O₃'s by 2%, and SiO₂'s by −1 ± 8%. VASP's force constants, with our own sum, agreed within 3% in two cells.", "cautions": ["Some of these results are doubtful; see the notes after them."], "at_300_k_w_per_m_k": 1.03, "its_standard_error_over_the_cells": 0.04, "by_cell_at_300_k_w_per_m_k": {"1": 1.12, "2": 0.995, "3": 0.868, "4": 1.13, "5": 1.03, "6": 1.03}, "thermal_diffusivity_at_300_k_mm2_per_s": 0.57, "by_temperature_w_per_m_k": {"100 K": 0.429, "150 K": 0.65, "200 K": 0.813, "250 K": 0.935, "300 K": 1.03, "400 K": 1.16, "500 K": 1.24, "600 K": 1.29}, "notes_on_the_results": {"cautions": ["In cell 3, some interpolated modes away from Γ are imaginary, and are left out."]}}, "minimum_thermal_conductivity": {"method": "Cahill and Pohl's formula, for comparison, with the speeds of sound from Voigt's averages of VASP's r²SCAN+rVV10 elastic constants. For those a learned potential proposed how the ions follow a strain.", "known_error": "For about 75 oxides and nitrides, the value at 300 K was a median 1.0 times the measured one, and 0.7 to 1.6 for eight in ten. Such cells' Young's moduli average about a fifth under the measured ones, so the speeds are probably a tenth low.", "longitudinal_and_transverse_speeds_km_per_s": [7.7, 4.43], "at_300_k_w_per_m_k": 1.3, "at_high_temperature_w_per_m_k": 1.7}, "thermodynamics": {"method": "Our harmonic sums over the same r²SCAN+rVV10 modes of our DFT code, at constant volume.", "known_error": "They weren't checked against measurements. They leave out anharmonicity, expansion, the glass transition and the configurational entropy.", "heat_capacity_j_per_g_k": {"100 K": 0.21, "150 K": 0.361, "200 K": 0.495, "250 K": 0.612, "300 K": 0.711, "400 K": 0.861, "500 K": 0.963, "600 K": 1.03}, "vibrational_entropy_at_300_k_j_per_k_and_mole_of_atoms": 11.9, "zero_point_energy_mev_per_atom": 108.0}, "vibrations": {"method": "Our sums over the same harmonic r²SCAN+rVV10 modes and Allen–Feldman diffusivities of our DFT code, with the cells pooled. A participation ratio is 1 where all atoms share a mode's energy equally.", "known_error": "They weren't checked against measurements. In four cells of various glasses, VASP's wavenumbers agreed within about 5 cm⁻¹ (root mean square). So small a cell describes the lowest band poorly, and overstates a localised mode's participation ratio.", "columns": ["per cent of the modes", "their mean diffusivity in mm²/s", "per cent of the conductivity at 300 K", "their mean participation ratio at Γ", "per cent of the infrared intensity at Γ, by the Born charges of every cell"], "by_wavenumber_per_cm": {"0 to 100": [2.8, 1.279, 10.7, 0.37, 0.0], "100 to 200": [9.6, 0.833, 23.6, 0.47, 0.3], "200 to 300": [11.8, 0.691, 22.3, 0.48, 1.0], "300 to 400": [13.5, 0.565, 18.6, 0.49, 3.3], "400 to 500": [11.5, 0.433, 10.7, 0.46, 7.0], "500 to 600": [6.7, 0.355, 4.3, 0.41, 4.7], "600 to 700": [6.8, 0.359, 3.6, 0.36, 4.3], "700 to 800": [8.4, 0.261, 2.5, 0.31, 8.6], "800 to 900": [7.4, 0.199, 1.3, 0.26, 18.0], "900 to 1000": [6.6, 0.183, 0.8, 0.17, 21.6], "1000 to 1100": [7.2, 0.244, 0.9, 0.2, 18.5], "1100 to 1200": [5.4, 0.249, 0.5, 0.16, 8.6], "1200 to 1300": [1.9, 0.175, 0.1, 0.07, 2.9], "1300 to 1400": [0.3, 0.039, 0.0, 0.02, 0.7], "1400 to 1500": [0.1, 0.016, 0.0, 0.02, 0.1], "1500 to 1600": [0.1, 0.017, 0.0, 0.02, 0.2]}}, "dielectric_response": {"method": "Perturbation theory in r²SCAN+rVV10 by our DFT code, on a shifted 2×2×2 mesh, with the ions' part from the harmonic modes at Γ. One soft mode can dominate that part in a cell, so these are medians over every cell.", "known_error": "These weren't themselves checked against measurements. In 356 oxide cells both constants were a median 2% above those of a method in VASP, whose static constant erred by about 25% against measured oxides. That one was 1.6 to 1.8 times too high for five of nine films with much La or Zr, and only 0.4 to 0.6 of the four highest measured constants, those of Nb₂O₅, SrTa₂O₆, LaLuO₃ and a bismuth borate.", "electronic_dielectric_constant": 2.89, "static_dielectric_constant": 5.61, "mean_born_charges_e": {"N": -2.11, "O": -1.79, "Si": 3.2}}, "run_times": ["r²SCAN+rVV10 relaxation, perturbation theory with a field and Allen–Feldman sums in our DFT code, 6 runs (98 to 101 atoms): 353 to 429 s each on 16 vCPUs (AMD EPYC)."]}